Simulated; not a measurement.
{"kind": "the pinning of a ferroelectric domain wall by a point defect", "material": "Hf₀.₅Zr₀.₅O₂ (ordered, in planes that alternate along c)", "phase": "the polar orthorhombic phase (Pca2₁), with its long axis a, its polar and spacer layers of oxygen stacked along b, and its polar axis c. Its non-polar parent is taken as the cubic fluorite", "condition": "on its own relaxed lattice", "wall": "180° wall on (100), with the tetragonal pattern reversed and the polar layers in register", "domains": "B is A under the operation (a,b,−c) about a cation's site of the cubic fluorite. The tetragonal pattern is the oxygen columns' alternating shift along a.", "route": "As the wall moves, the threefold oxygens pass through the cations' plane, into the next tetrahedron along c.", "defect": "La in place of Hf paired with a vacancy of O, with a charge of +1", "site": "at (0, 0, 0) and (−0.25, −0.25, −0.25) of the non-polar parent's cell. The oxygen's site has 3 cation neighbours in A and 3 in B", "method": "Plane-wave PAW DFT at 0 K, with no applied field and no zero-point energy, in our DFT code, whose builds are named with the runs below. The main method is r²SCAN+rVV10, on whose forces the structures were relaxed. The periodic cell has 192 sites and two walls, and is 42 Å long. Its vectors are held at the clean cell's, midway through a step. The defect repeats every 7.1 Å along the wall, one to 51 Å², and every energy is for that area. A uniform background balances its charge, with no correction. Its images make a charged sheet, whose field can attract a wall that is more polarisable than a domain. One wall was put at 6 places, 2.6 Å apart. At each, the defect began on its own site, wherever the switching had carried that, and its diffusion wasn't searched. Deep in a domain the defect lies 11.1 Å or more from either wall. Each time DFT relaxed it, the learned potential PET-MAD then relaxed 11 shaken copies, and DFT tried the lowest other forms that it found, and those from the wall's other places, if any. PET-MAD also relaxed up to 28 starts each time with one nearby oxygen moved by about 1 Å. DFT tried up to three low forms from those, and any like forms from the other places, short of a hop, which lowered none of the structures. The cell's second wall has a slightly higher form than the first, and fell out of it in 2 of the relaxations. Each time it was put back and the cell relaxed again, so that its fall wouldn't count as the defect's. Switching carries one part of the defect along, and a wall that leaves it behind wasn't calculated. A wall's stated distance leaves out any slide or lean of under a fifth of a step. At its lowest place, the host's moves and any empty site count from a clean cell whose wall lies only about there, which can shift them by 0.1 Å or more. A climbing elastic band joins each place to the next. It began on the clean wall's path, and on another too where PET-MAD found a lower one from other orders of the moving rows. The values in r²SCAN, PBEsol, LDA and HSE06 are single points on the main method's structures, stretched to each one's own lattice, which tend to agree better than separate relaxations would. Our DFT code's energies are on a shifted 2×2×1 k-mesh, at a cutoff of 540 eV (510 in HSE06). Its search for lower electronic states was on for each of those points, which were closed shells, without spin.", "numerical_checks": "For 55 cases in AlN, GaN and ZnO, a cell of 1.5 or 2 times the area, with longer columns, changed 54 bindings by 0.012 eV on average (7% of their mean size, and 0.15 eV at most, though some under 0.04 eV rose by half or more), and one by 0.22 eV, or 46% (GaN's N vacancy with a charge of +3, which took another form in the wider cell). But the barrier through the defect, less the clean wall's, fell in 46 of the 47 that have one, on average by about 100% of its mean size, and in nine enough to change its sign. For three defects in PbTiO₃, at 2.25 times the area, those two changes were 27% and 87%. For six at HfO₂'s Pbca wall, at twice the area, they were 7% and 104%, and for a charged vacancy the second changed sign. At another of HfO₂'s (010) walls three bindings fell by 8 to 38%, most for a charged vacancy that had held the wall partway through a step. So barriers, and such bindings, hold only for the cell that is named. Other walls of fluorites, and the niobates, hadn't been compared so. In 16 cases VASP's bindings on the same structures differed by 4% on average. Three times as many shaken copies changed none of 15 defects in AlN, HfO₂ and PbTiO₃ by over 1 meV, but shakes can miss a lower form altogether. Only fluorites can have had such starts, and the method says if they did. ", "lab_check": "No measured wall energy, barrier or binding energy was found for HfO₂ or ZrO₂, so these values are unchecked. Of the first twelve 180° walls calculated in Hf₀.₅Zr₀.₅O₂, the main method's lowest is the one that is locally Pbca, which is the one that has been imaged (PMC8814215). That is a weak test, since earlier calculations agree. A preprint's line scans find more La at two of HfO₂'s walls than in the domains (arXiv:2603.15041), and our mark, set beforehand, was that La paired with a vacancy binds by over 0.05 eV at more than half of the walls. It does so at four of the six that were calculated, one of them by only 0.07 eV, and the other two give no binding, since the vacancy hops. That too is weak, as it tests only a sign, and our rule for telling a hop was settled after those runs.", "doubts": ["Some of these results are doubtful; see the notes after them."], "frame": "The wall lies in the xy plane, with the domain A above it and B below, and a step moves it upwards, so that B grows. From the non-polar parent, A's cations are shifted against its anions towards +x, and B's towards −x, and at a 90° wall both towards +z as well. A row is a line of atoms along x.", "energy_deep_in_B_less_that_deep_in_A_eV": {"r²SCAN+rVV10": -1.587, "r²SCAN": -1.51, "PBEsol": -1.414, "LDA": -1.567, "HSE06": -1.49}, "clean_wall's_barrier_eV": {"r²SCAN+rVV10": 0.112, "r²SCAN": 0.105, "PBEsol": 0.116, "LDA": 0.138, "HSE06": 0.106}, "as_the_wall_passes": {"states": ["defect deep in A", "wall 2.3 Å below the pair's middle, after a hop", "top of band 1, after a hop", "wall 0.6 Å below the pair's middle, after a hop", "top of band 2, after a hop", "wall 0.5 Å above the pair's middle, after a hop", "top of band 3, after a hop", "wall 4.7 Å above the pair's middle, in a changed form", "top of band 4", "wall 7.2 Å above the pair's middle, in a changed form", "defect deep in B, in a changed form"], "energies_eV": {"r²SCAN+rVV10": [0.0, -1.363, -0.876, -1.831, -1.808, -2.587, -1.428, -1.533, -1.432, -1.579, -1.587], "r²SCAN": [0.0, -1.384, -0.946, -1.829, -1.813, -2.568, -1.331, -1.439, -1.355, -1.495, -1.51], "PBEsol": [0.0, -1.261, -0.83, -1.712, -1.684, -2.382, -1.209, -1.339, -1.247, -1.397, -1.414], "LDA": [0.0, -1.301, -0.785, -1.832, -1.802, -2.524, -1.344, -1.499, -1.379, -1.553, -1.567], "HSE06": [0.0, -1.409, -1.023, -1.916, -1.907, -2.63, -1.271, -1.394, -1.325, -1.468, -1.49]}}, "in_r²SCAN+rVV10": {"clean_wall_energy_mJ_per_m2": 250, "single_domain": {"lattice_Å": {"a": 5.251, "b": 5.039, "c": 5.063}, "change_of_polarisation_as_the_wall_passes_by_Berry_phases_µC_per_cm2": 134.4}, "deep_in_A": {"La in place of Hf": {"distances_to_the_nearest_counter_ions_Å": [2.23, 2.31, 2.36, 2.37, 2.39, 2.45, 2.45, 3.2], "Bader_charge": 2.13}, "a vacancy of O": {"distances_of_the_nearest_counter_ions_from_the_empty_site_Å": [2.24, 2.36, 2.4, 3.25]}, "from_the_first_part_to_the_second_Å": [-1.86, -1.64, -2.1], "furthest_move_of_a_host_atom": "O, by 0.36 Å"}, "deep_in_B": {"La in place of Hf": {"distances_to_the_nearest_counter_ions_Å": [2.31, 2.39, 2.44, 2.44, 2.44, 2.49, 2.56, 2.65], "Bader_charge": 2.14}, "a vacancy of O": {"distances_of_the_nearest_counter_ions_from_the_empty_site_Å": [2.1, 2.24, 2.34, 3.29]}, "from_the_first_part_to_the_second_Å": [-3.28, -1.6, -1.94], "furthest_move_of_a_host_atom": "O, by 1.14 Å"}, "at_the_lowest_of_the_wall's_places": {"note": "The defect has left its named site here."}}, "from_the_last_filled_level_to_the_first_empty_one_on_the_k-mesh_deep_in_A_deep_in_B_and_at_the_lowest_place_eV": {"about": "The charged sheet bends the bands across this cell, which can narrow these by 1 eV or more, and in a squat cell its images can widen them. So they're neither the crystal's gap nor a lone defect's level.", "r²SCAN+rVV10": [2.75, 3.19, 3.59], "HSE06": [3.74, 4.22, 4.62], "with_the_walls_and_no_defect": {"r²SCAN+rVV10": 4.36, "HSE06": 5.48}}, "structure_in_r²SCAN+rVV10": {"about": "The atoms within 3.9 Å of the first-named part of the defect at the lowest of the wall's places, in Å from it. It has hopped there, and a vacancy's centre is still its old site.", "atoms": ["La 0.000 0.000 0.000", "O 0.898 -1.066 1.828", "O -2.088 -0.843 0.781", "O 1.420 1.248 -1.476", "O 1.294 1.564 1.327", "O -1.286 1.509 1.440", "O -1.234 1.626 -1.443", "O 1.578 -1.420 -1.569", "O -1.616 -1.429 -1.604", "O 3.261 -0.806 0.524", "O -0.296 -0.692 -3.358", "Zr -2.522 2.441 0.006", "Zr 2.534 2.441 -0.084", "Hf 0.041 -2.583 -2.482", "Zr 2.580 0.129 2.482", "Zr -2.279 0.203 -2.759", "Zr -2.550 0.095 2.548", "Zr -2.529 -2.598 -0.084", "Zr 2.541 -2.598 0.006", "Hf 0.177 2.542 -2.597", "O 0.740 3.545 -0.901", "Hf 0.020 2.446 2.837", "Zr 2.538 0.136 -2.787", "Hf 0.025 -2.592 2.861"]}, "notes_on_the_results": {"doubts": ["In 6 of the 11 states, which are marked below, an atom has entered the vacancy's cage of counter-ions or gone over halfway to its site, or lies over 1.8 Å off the clean wall's path. Their energies include that hop, so no binding, barrier or difference between the domains is given that would rest on them.", "In 3 of the 7 relaxed structures, which are marked below, a host atom lies over 1 Å from its place in the clean cell, so the defect has changed its form there. Any value that rests on them includes that change, which in so narrow a cell can take in a whole layer of oxygen. Such a layer can be half reversed, so the wall's stated distances are then only nominal, a lower form at one place may have been refused as another's, and one step's barrier isn't like for like with other defects'.", "At 3 of its places the flat wall was no minimum, and all or part of it moved with no barrier."]}, "run_times": ["r²SCAN+rVV10 relaxation of the unit cell in our DFT code, with starts or steps proposed by the learned potential PET-MAD, and its Berry phases (12 atoms): 55 s on 8 vCPUs (AMD EPYC).", "r²SCAN+rVV10 relaxations and elastic bands of a clean wall in our DFT code, with starts or steps proposed by the learned potential PET-MAD and a rough term for long-range fields (96 atoms): 1,049 s on 16 vCPUs (AMD EPYC).", "r²SCAN+rVV10 single points in our DFT code, with a search for lower electronic states, 3 runs (96 to 192 atoms): 514 to 3,711 s each on 16 vCPUs (AMD EPYC, AMD EPYC 9755, Intel Xeon).", "r²SCAN+rVV10 relaxations and elastic bands of the clean wall in the defect's cell, in our DFT code, with starts or steps proposed by the learned potential PET-MAD (192 atoms): 2,527 s on 32 vCPUs (AMD EPYC).", "r²SCAN+rVV10 relaxations of the defect with the wall at one place, in our DFT code, with starts or steps proposed by the learned potential PET-MAD, 10 runs (191 atoms): 107 to 1,423 s each on 16 vCPUs (AMD EPYC, Intel Xeon, Intel Xeon 6975P-C).", "r²SCAN+rVV10 relaxations in our DFT code, where the defect's forms at the wall's places differed, from each other's, 2 runs (191 atoms): 3,460 to 3,603 s each on 16 vCPUs (Intel Xeon 6975P-C).", "a search by the learned potential PET-MAD for forms of the defect with one anion moved far, and r²SCAN+rVV10 relaxations in our DFT code of any low ones, 8 runs (191 atoms): 211 to 1,221 s each on 16 vCPUs (AMD EPYC, Intel Xeon, Intel Xeon 6975P-C, Intel Xeon Platinum 8488C).", "r²SCAN+rVV10 elastic bands of one step of the wall, in our DFT code, with starts or steps proposed by the learned potential PET-MAD, 4 runs (191 atoms): 1,025 to 6,418 s each on 16 vCPUs (AMD EPYC, AMD EPYC 9755, Intel Xeon 6975P-C).", "r²SCAN relaxation of the unit cell in our DFT code, with starts or steps proposed by the learned potential PET-MAD, and its Berry phases (12 atoms): 61 s on 8 vCPUs (AMD EPYC).", "r²SCAN single points in our DFT code, with a search for lower electronic states, 2 runs (191 to 192 atoms): 1,567 to 2,425 s each on 16 vCPUs (AMD EPYC, Intel Xeon 6975P-C).", "PBEsol relaxation of the unit cell in our DFT code, with starts or steps proposed by the learned potential PET-MAD, and its Berry phases (12 atoms): 62 s on 8 vCPUs (AMD EPYC).", "PBEsol single points in our DFT code, with a search for lower electronic states, 2 runs (191 to 192 atoms): 370 to 1,207 s each on 16 vCPUs (AMD EPYC 9755, Intel Xeon).", "LDA relaxation of the unit cell in our DFT code, with starts or steps proposed by the learned potential PET-MAD, and its Berry phases (12 atoms): 55 s on 8 vCPUs (AMD EPYC).", "LDA single points in our DFT code, with a search for lower electronic states, 2 runs (191 to 192 atoms): 613 to 927 s each on 16 vCPUs (AMD EPYC 9755, Intel Xeon).", "HSE06 relaxation of the unit cell in our DFT code, with starts or steps proposed by the learned potential PET-MAD (12 atoms): 60 s on 8 vCPUs (AMD EPYC).", "HSE06 single points in our DFT code, with a search for lower electronic states (192 atoms): 3,895 s on 32 vCPUs (AMD EPYC).", "HSE06 single points in our DFT code, with a search for lower electronic states (191 atoms): 274 s on one H100."]}